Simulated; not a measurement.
{"formula": "Ac4NiGa3O12", "space_group": "I4/mmm", "property": "band gap", "method": {"name": "HSE06, without phonons or spin–orbit coupling, but for the values that name the coupling", "program": "dft", "known_error": "In our tests on 44 magnetic insulators of 3d metals, HSE06 missed the measured gap, mostly an edge of absorption, by 0.7 eV on average, and was usually too wide."}, "notes": ["HSE06 can hold up moments and open a false gap in a compound that is really a metal, as many with one d electron or a mixed valence are.", "That is with the moments along c, and is only an estimate, since a magnet's band edges may be other states in the two methods.", "The remaining notes are on the crystal's structure and ground state.", "r²SCAN+U can choose the wrong magnetic order, or give one to a crystal that really has none.", "With a U, an order of the d orbitals can distort a crystal far more than it really does."], "structure": {"cell": {"a": 7.905, "c": 7.801}, "sites": [["Ni", "2a", 0, 0, 0], ["Ga", "2b", 0, 0, 0.5], ["Ga", "4c", 0, 0.5, 0], ["Ac", "8f", 0.25, 0.25, 0.25], ["O", "4d", 0, 0.5, 0.25], ["O", "4e", 0, 0, 0.2417], ["O", "8i", 0.2537, 0, 0], ["O", "8j", 0.2535, 0.5, 0]], "relaxed_in": "r²SCAN+U (U = 2.4 eV on Ni)", "starting_structure": "a calculated one from the Alexandria database"}, "values": {"band_gap_eV": 1.69, "gap_type": null, "least_direct_gap_eV": null, "band_gap_with_spin_orbit_eV": 1.69, "sizes_of_the_largest_moments_within_atomic_spheres_μB": {"Ni": 0.91}}, "ground_state": {"method": "r²SCAN+U", "program": "dft", "energy_above_hull_meV_per_atom": 19, "band_gap_eV": 0.35, "band_gap_with_spin_orbit_eV": 0.36, "magnetic_order": "antiferromagnetic"}, "notes_on_the_results": {"notes": ["Whether the gap is direct is left open, since the calculated cell, of 40 atoms, is nearly 8 copies of a smaller one, whose bands it folds together.", "Spin–orbit coupling doesn't change the gap in r²SCAN+U on this structure, and so is taken not to change HSE06's.", "The remaining notes are on the crystal's structure and ground state.", "The crystal's relaxation began in space group Im-3m with 20 atoms in the primitive cell, and didn't keep that symmetry."]}, "run_times": {"this_property": ["HSE06 single point with band energies (40 atoms, 3×3×3 k-mesh, bands at 3 k-points, spin-polarised): 2.3 min on 32 vCPUs (Intel Xeon)."]}}